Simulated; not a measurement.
{"formula": "AgMoO2(PO4)", "space_group": "P2_1/c", "property": "surface energy and band edges", "of": {"face": "(0 0 1)", "termination": "O, with O at 0.32 Å and O at 0.42 Å beneath it as cut"}, "method": {"name": "r²SCAN on a slab", "program": "dft"}, "notes": ["The cut parts a slightly buckled plane of atoms, and a face that ends in the whole plane can have very different values.", "The cut breaks 7.9 Ag–O (2.36 to 2.61 Å), 2.6 Mo–O (2.18 Å) and 2.6 P–O (1.52 Å) bonds per nm², besides 5.3 Ag–O (2.77 to 2.92 Å) contacts, for the two new faces together.", "The slab is bare and stoichiometric. A learned potential (PET-OMat) chose its cut and starting positions, from which r²SCAN relaxed it, with its middle held.", "The remaining notes are on the crystal's structure and ground state.", "r²SCAN puts Cu's and Ag's filled d levels too high, so such a compound's gap is typically 0.8 to 1.5 eV too narrow, and can close."], "caution": "Some of these results are doubtful; see the notes after them.", "values": {"surface_energy_J_per_m2": null, "ionisation_energy_eV": null, "electron_affinity_eV": null}, "structure": {"cell": {"a": 6.346, "b": 11.924, "c": 13.408, "beta": 115.66}, "sites": [["Ag", "4e", 0.0829, 0.213, 0.1255], ["Ag", "4e", 0.3725, 0.7019, 0.8587], ["Mo", "4e", 0.1438, 0.1014, 0.8851], ["Mo", "4e", 0.3759, 0.6019, 0.1311], ["P", "4e", 0.1897, 0.1129, 0.4356], ["P", "4e", 0.3663, 0.5414, 0.6233], ["O", "4e", 0.0373, 0.1644, 0.7556], ["O", "4e", 0.0626, 0.5683, 0.1208], ["O", "4e", 0.1072, 0.9613, 0.8581], ["O", "4e", 0.1492, 0.6164, 0.5959], ["O", "4e", 0.1957, 0.2374, 0.4656], ["O", "4e", 0.2741, 0.6752, 0.0078], ["O", "4e", 0.2918, 0.0704, 0.0624], ["O", "4e", 0.2955, 0.096, 0.3526], ["O", "4e", 0.3342, 0.0509, 0.5429], ["O", "4e", 0.444, 0.7037, 0.2316], ["O", "4e", 0.4765, 0.1083, 0.9174], ["O", "4e", 0.4961, 0.5248, 0.7476]], "relaxed_in": "r²SCAN", "starting_structure": "a calculated one from the Materials Project", "slab": {"atoms": 144, "thickness_A": 24.2, "surface_cell": {"a": 6.35, "b": 11.92, "gamma": 90.0}}}, "ground_state": {"method": "r²SCAN", "program": "dft", "energy_above_hull_meV_per_atom": 0, "magnetic_order": "none"}, "notes_on_the_results": {"notes": ["More than 3.5 Å below the face, neighbouring atoms move 0.7 Å against each other as the slab relaxes, so it may no longer be a piece of this crystal. So its figures are unreliable, and none is given as a value."], "on_the_method": {"known_error": "None applies, since it gives no value."}}, "run_times": {"this_property": ["The learned potential PET-OMat, first guess at the structure, which DFT may not use (72 atoms): 18 s on 4 vCPUs (AMD EPYC).", "The learned potential PET-OMat, screening and relaxations of candidate slabs, 5 runs: from 11 s (at most 128 atoms) to 33 min (at most 200 atoms, 8 faces) on 16 vCPUs (AMD EPYC), summing to 52 min.", "r²SCAN relaxation in a fixed cell, 7 runs (cell with vacuum): from 47 s (72 atoms, 6 k-points, 10 steps) to 3.8 min (144 atoms, 3 k-points, 21 steps) on 16 vCPUs (AMD EPYC), summing to 14 min.", "r²SCAN single point, 13 runs: from 18 s (72 atoms, 24 k-points) to 5.6 min (216 atoms, 8 k-points, cell with vacuum) on 16 vCPUs (AMD EPYC), summing to 18 min.", "r²SCAN single point (72 atoms, 2 k-points, cell with vacuum): 31 s on 4 vCPUs (AMD EPYC).", "r²SCAN single point (216 atoms, 36 k-points, cell with vacuum): 24 min on 32 vCPUs (Intel Xeon).", "r²SCAN single point with band energies, 5 runs: from 16 s (72 atoms, 8 k-points, bands at 1 k-point) to 3.4 min (144 atoms, 8 k-points, bands at 17 k-points, cell with vacuum) on 16 vCPUs (AMD EPYC), summing to 8.5 min.", "HSE06 single point with band energies (72 atoms, 6 k-points, bands at 1 k-point): 76 s on 32 vCPUs (AMD EPYC).", "HSE06 single point, 2 runs (72 atoms, cell with vacuum): 51 s (2 k-points) and 1.7 min (4 k-points) on 16 vCPUs (AMD EPYC).", "Together these used 39 vCPU-hours.", "These runs were for 5 cuts of its faces together."]}}